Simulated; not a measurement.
{"conductor": "Ir (fcc)", "boundary": "Σ5 (001) twist boundary", "disorientation_deg": 36.9, "guest": "Ru", "series": ["The resistance that guests add to the Σ5 (001) twist boundary of Ir (fcc)", "The resistance that Ru adds to conductors' grain boundaries"], "method": "Landauer transmission at zero bias between two semi-infinite perfect crystals, from plane-wave PAW DFT in our DFT code, in r²SCAN, PBEsol, LAK (the meta-GGA of Lebeda, Aschebrock and Kümmel) and PBEsol+SOC (with spin–orbit coupling), all on one structure. The junction's potential comes from a slab of 140 atoms, with about 15 Å or more of each crystal, k-points that span 38 Å or more, a Gaussian smearing of 0.1 eV and no search for lower electronic states. Each crystal's potential comes from a bulk run of its own. The plane waves fade out smoothly around 570 eV in r²SCAN, 360 eV in PBEsol, 570 eV in LAK and 360 eV in PBEsol+SOC. The conductance per area, G, is averaged over the electrons' energies at 300 K, with the atoms at rest, and is summed over 712 inequivalent k-points in r²SCAN, which the program refined. With G₁ and G₂ the perfect crystals' ballistic conductances, the specific resistance is 1/G − (1/G₁ + 1/G₂)/2, a formula that takes the arriving electrons' directions to be randomised. 1 fΩ m² is 10⁻¹⁵ Ω m². Those sizes and methods are of the cell with 2.71 guests per nm². The clean boundary has the same cutoffs, in its own repeat.", "structure_found_by": "The clean boundary is flat, ordered and at 0 K. 1,067 trials on interatomic potentials, ranked by the learned potential PET-MAD, proposed its forms. r²SCAN relaxed the best in a periodic bicrystal, whose boundaries are about 14 Å apart, and this is the lowest that ended soundly, or the simplest that ties with it. It was then set between two perfect crystals at r²SCAN's lattice, which were held at the offset of that bicrystal's grains, and r²SCAN relaxed the 23 Å between them again, in a slab with about 7 Å or more of each. At 1.35 guests per nm², a learned potential proposed the guest's sites, r²SCAN relaxed 14 of them, and the lowest sound one was taken. Each denser cell starts from that site in a smaller repeat, with no new search, so it needn't be the lowest form at its coverage, and whether it would form wasn't calculated. Every cell was relaxed as a bicrystal with guests at one of its two boundaries, whose grains could part and slide, and then between perfect crystals as the clean one was. The guests are an ordered array, and not a random one. The dilute guest had no moment over 0.1 μB, so no cell has spin.", "tests": "On 15 ordered grain boundaries in 11 conductors, 25 Å of each crystal in the slab changed the resistance by at most 0.5%. Relaxing a region about 10 Å thicker around each of those boundaries changed its resistance by at most 2%. As a second code, SIESTA with TBtrans repeated 200 of our smaller ordered boundaries in PBEsol, on the same structures and by the same formula. Of those, 95 had a guest, and 183 were drawn at random. It gave no result on 2 more. Our DFT code's whole resistance differed from SIESTA's by a median 1.3%, and by at most 20%. In seven null tests, in which the guest was the host's own atom in a shaken supercell, the resistance came within 1.5% of the clean boundary's, and our margin for a real change is twice that. Without the refined run, what the guests add in the main method moved by a median 0.2% of the clean boundary's resistance, and by at most 3%, in 51 cells of 19 cases. A null test at copper's coherent twin was then 3.6% off, so without that run the margin is 7% at a boundary that reflects under a tenth.", "lab_check": "We found no usable measurement of what a known amount of an impurity adds to a boundary's resistance. On elemental metals' clean boundaries this method missed its lab check, as in earlier studies, since real polycrystals resisted up to several times as much.", "the_dilute_site": {"about": "In r²SCAN, PBEsol and RPBE, on r²SCAN's structures, scaled to each method's lattice, at a fixed length and at 0 K. A negative energy favours the boundary over the guest's lowest site in the bulk. In 20 tests, twice the area moved such an energy by about 0.04 eV on average (3 to 6% of the mean size), and by 0.2 eV at most. The lab check above isn't of these energies.", "sort": "in place of Ir", "distance_from_the_boundary's_plane_A": 2.98, "segregation_energy_eV": {"r²SCAN": -0.05, "PBEsol": -0.04, "RPBE": -0.04}}, "by_coverage": [{"guests_per_nm2": 1.35, "guests'_spacing_along_their_rows_and_between_those_A": [8.6, 8.6], "doubts": ["Some of these results are doubtful; see the notes after them."], "results": {"r²SCAN": {"specific_resistance_fOhm_m2": 0.619, "conductance_per_fOhm_m2": 0.8992, "perfect_crystal's_ballistic_conductance_per_fOhm_m2": 2.03, "percent_of_channels_reflected": 55.6, "percent_that_must_reflect_for_want_of_a_channel_at_the_same_wavevector_of_this_cell": 3.0, "program's_estimate_of_the_k_sum's_error_in_the_conductance_percent": 0.7}, "PBEsol": {"specific_resistance_fOhm_m2": 0.615, "conductance_per_fOhm_m2": 0.9049, "perfect_crystal's_ballistic_conductance_per_fOhm_m2": 2.04, "percent_of_channels_reflected": 55.7, "percent_that_must_reflect_for_want_of_a_channel_at_the_same_wavevector_of_this_cell": 3.0, "program's_estimate_of_the_k_sum's_error_in_the_conductance_percent": 0.8}, "LAK": {"specific_resistance_fOhm_m2": 0.638, "conductance_per_fOhm_m2": 0.8775, "perfect_crystal's_ballistic_conductance_per_fOhm_m2": 1.99, "percent_of_channels_reflected": 55.9, "percent_that_must_reflect_for_want_of_a_channel_at_the_same_wavevector_of_this_cell": 3.0, "program's_estimate_of_the_k_sum's_error_in_the_conductance_percent": 0.7}, "PBEsol+SOC": {"specific_resistance_fOhm_m2": 0.622, "conductance_per_fOhm_m2": 0.8755, "perfect_crystal's_ballistic_conductance_per_fOhm_m2": 1.92, "percent_of_channels_reflected": 54.5, "percent_that_must_reflect_for_want_of_a_channel_at_the_same_wavevector_of_this_cell": 4.0, "program's_estimate_of_the_k_sum's_error_in_the_conductance_percent": 0.5}}, "clean_boundary's_specific_resistance_fOhm_m2": {"r²SCAN": 0.604, "PBEsol": 0.601, "LAK": 0.623, "PBEsol+SOC": 0.612}, "added_resistance_fOhm_m2": {"r²SCAN": 0.015, "PBEsol": 0.014, "LAK": 0.014, "PBEsol+SOC": 0.01}, "added_as_percent_of_the_clean": {"r²SCAN": 2, "PBEsol": 2, "LAK": 2, "PBEsol+SOC": 2}, "agreement": "The change is within our margin of 3% in every method.", "in_r²SCAN": {"guest's_neighbours_within_1.25_times_its_shortest_bonds_A": {"Ir": [2.64, 2.64, 2.65, 2.69, 2.69, 2.71, 2.72, 2.73, 2.73, 2.73, 2.73, 2.84]}, "widening_over_the_clean_boundary_A": -0.01, "grains'_slide_from_the_start_A": 0.01, "largest_change_in_a_distance_under_3.5_A_from_the_start_A": 0.01, "guest's_Bader_charge_e": 0.4}, "notes_on_the_results": {"doubts": ["In r²SCAN and PBEsol and LAK and PBEsol+SOC this cell or the clean one lacks the second, refined self-consistent run, so their difference is less sure."]}}, {"guests_per_nm2": 2.71, "guests'_spacing_along_their_rows_and_between_those_A": [6.1, 6.1], "doubts": ["Some of these results are doubtful; see the notes after them."], "results": {"r²SCAN": {"specific_resistance_fOhm_m2": 0.632, "conductance_per_fOhm_m2": 0.8887, "perfect_crystal's_ballistic_conductance_per_fOhm_m2": 2.03, "percent_of_channels_reflected": 56.1, "percent_that_must_reflect_for_want_of_a_channel_at_the_same_wavevector_of_this_cell": 6.0, "program's_estimate_of_the_k_sum's_error_in_the_conductance_percent": 0.6}, "PBEsol": {"specific_resistance_fOhm_m2": 0.629, "conductance_per_fOhm_m2": 0.8931, "perfect_crystal's_ballistic_conductance_per_fOhm_m2": 2.04, "percent_of_channels_reflected": 56.2, "percent_that_must_reflect_for_want_of_a_channel_at_the_same_wavevector_of_this_cell": 6.0, "program's_estimate_of_the_k_sum's_error_in_the_conductance_percent": 0.5}, "LAK": {"specific_resistance_fOhm_m2": 0.65, "conductance_per_fOhm_m2": 0.8681, "perfect_crystal's_ballistic_conductance_per_fOhm_m2": 1.99, "percent_of_channels_reflected": 56.4, "percent_that_must_reflect_for_want_of_a_channel_at_the_same_wavevector_of_this_cell": 7.0, "program's_estimate_of_the_k_sum's_error_in_the_conductance_percent": 0.7}, "PBEsol+SOC": {"specific_resistance_fOhm_m2": 0.636, "conductance_per_fOhm_m2": 0.8648, "perfect_crystal's_ballistic_conductance_per_fOhm_m2": 1.92, "percent_of_channels_reflected": 55.0, "percent_that_must_reflect_for_want_of_a_channel_at_the_same_wavevector_of_this_cell": 6.0, "program's_estimate_of_the_k_sum's_error_in_the_conductance_percent": 0.6}}, "clean_boundary's_specific_resistance_fOhm_m2": {"r²SCAN": 0.604, "PBEsol": 0.601, "LAK": 0.623, "PBEsol+SOC": 0.612}, "added_resistance_fOhm_m2": {"r²SCAN": 0.028, "PBEsol": 0.029, "LAK": 0.027, "PBEsol+SOC": 0.024}, "added_as_percent_of_the_clean": {"r²SCAN": 5, "PBEsol": 5, "LAK": 4, "PBEsol+SOC": 4}, "agreement": "All 4 methods with a value have it raise the resistance, by 4% to 5%.", "in_r²SCAN": {"guest's_neighbours_within_1.25_times_its_shortest_bonds_A": {"Ir": [2.64, 2.64, 2.65, 2.69, 2.7, 2.71, 2.72, 2.73, 2.73, 2.73, 2.73, 2.83]}, "widening_over_the_clean_boundary_A": -0.02, "grains'_slide_from_the_start_A": 0.01, "largest_change_in_a_distance_under_3.5_A_from_the_start_A": 0.04, "guest's_Bader_charge_e": 0.4}, "notes_on_the_results": {"doubts": ["In r²SCAN and PBEsol and LAK and PBEsol+SOC this cell or the clean one lacks the second, refined self-consistent run, so their difference is less sure."]}}], "the_boundary": {"about": "In r²SCAN, for the clean boundary in the periodic bicrystal. A bond joins atoms within 3.28 Å. An atom is disturbed if its neighbours lie, as a root mean square, over a tenth of the shortest bond from their places in either grain.", "lattice_constants_A": [3.845, 3.845, 3.845], "energy_J_m2": 1.34, "excess_volume_A3_per_A2": 0.26, "repeat's_area_A2": 37.0, "the_boundary's_plane_is": "no mirror or glide plane", "disturbed_atoms_per_nm2": 27.1, "net_bonds_missing_per_nm2": 21.6, "shortest_distances_A": {"bicrystal": {"Ir–Ir": 2.5}, "bulk": {"Ir–Ir": 2.72}}}, "structure_at_2.71_guests_per_nm2": {"guest's_place_among_the_atoms_between_counted_from_0": 35, "repeat_in_the_plane_A": [[6.0794, 0.0, 0.0], [0.0, 6.0794, 0.0]], "lower_crystal": {"fills_the_heights_below_A": 2.055, "vectors_A": [[-1.2159, 2.4318, 0.0], [-2.4318, -1.2159, 0.0], [1.8238, -0.6079, 1.9225]], "atoms_A": [["Ir", 5.48, 4.256, 6.862]]}, "atoms_between_A": [["Ir", 1.832, 5.473, 3.016], ["Ir", 5.482, 4.256, 3.016], ["Ir", 3.048, 3.04, 3.014], ["Ir", 0.614, 1.824, 3.016], ["Ir", 4.264, 0.606, 3.016], ["Ir", 3.657, 4.864, 4.932], ["Ir", 1.224, 3.648, 4.933], ["Ir", 4.873, 2.431, 4.932], ["Ir", 2.439, 1.215, 4.932], ["Ir", 0.008, 0.0, 4.939], ["Ir", 5.472, 4.256, 6.862], ["Ir", 1.831, 5.464, 6.862], ["Ir", 0.624, 1.822, 6.862], ["Ir", 3.048, 3.039, 6.853], ["Ir", 4.265, 0.615, 6.862], ["Ir", 0.008, -0.001, 8.786], ["Ir", 1.214, 3.644, 8.782], ["Ir", 4.883, 2.435, 8.782], ["Ir", 3.653, 4.874, 8.782], ["Ir", 2.443, 1.204, 8.782], ["Ir", 3.048, 3.038, 10.684], ["Ir", 0.615, 1.811, 10.722], ["Ir", 1.822, 5.471, 10.722], ["Ir", 5.48, 4.266, 10.722], ["Ir", 4.276, 0.607, 10.723], ["Ir", 1.238, 3.634, 12.551], ["Ir", 2.453, 1.231, 12.552], ["Ir", 4.856, 2.442, 12.553], ["Ir", 3.644, 4.847, 12.553], ["Ir", 0.011, -0.003, 12.843], ["Ir", 3.06, 3.05, 14.608], ["Ir", 1.818, 0.606, 14.889], ["Ir", 4.286, 5.491, 14.887], ["Ir", 0.606, 4.284, 14.89], ["Ir", 5.498, 1.826, 14.893], ["Ru", 4.867, 3.665, 16.696], ["Ir", 2.454, 4.853, 16.709], ["Ir", 3.668, 1.246, 16.709], ["Ir", 1.236, 2.45, 16.713], ["Ir", 0.004, 0.006, 16.752], ["Ir", 3.059, 3.053, 18.639], ["Ir", 0.609, 4.253, 18.639], ["Ir", 4.257, 5.481, 18.643], ["Ir", 5.486, 1.852, 18.643], ["Ir", 1.848, 0.614, 18.645], ["Ir", 4.876, 3.665, 20.564], ["Ir", 3.667, 1.23, 20.566], ["Ir", 1.226, 2.435, 20.566], ["Ir", 2.442, 4.875, 20.568], ["Ir", 0.015, 0.006, 20.576], ["Ir", 0.622, 4.266, 22.493], ["Ir", 5.484, 1.835, 22.494], ["Ir", 4.269, 5.481, 22.495], ["Ir", 3.053, 3.049, 22.488], ["Ir", 1.838, 0.619, 22.494], ["Ir", 2.447, 4.873, 24.411], ["Ir", 1.23, 2.444, 24.41], ["Ir", 0.012, 0.01, 24.412], ["Ir", 4.877, 3.656, 24.412], ["Ir", 3.66, 1.226, 24.41]], "upper_crystal": {"fills_the_heights_above_A": 25.372, "vectors_A": [[-2.4318, 1.2159, 0.0], [-1.2159, -2.4318, 0.0], [1.8238, 0.6079, 1.9225]], "atoms_A": [["Ir", 4.877, 3.658, 20.566]]}}, "run_times": ["r²SCAN relaxation between two leads, in our DFT code (100 atoms): 26 s on one H200.", "r²SCAN relaxation of a bicrystal and its third vector, in our DFT code, 2 runs (140 atoms): 241 to 251 s each on 32 vCPUs (AMD EPYC, Intel Xeon).", "r²SCAN relaxation between two leads, in our DFT code, 2 runs (100 to 200 atoms): 456 to 1,008 s each on 32 vCPUs (AMD EPYC).", "r²SCAN transmission in our DFT code, in which at least one calculation stopped for want of memory: 863 s on 32 vCPUs (Intel Xeon).", "r²SCAN transmission in our DFT code, 2 runs (140 to 280 atoms): 175 to 571 s each on one H100.", "PBEsol transmission in our DFT code, 2 runs (140 to 280 atoms): 1,631 to 5,257 s each on 32 vCPUs (AMD EPYC).", "LAK transmission in our DFT code, in which at least one calculation stopped for want of memory: 521 s on 32 vCPUs (Intel Xeon).", "LAK transmission in our DFT code, 2 runs (140 to 280 atoms): 201 to 624 s each on one H100.", "PBEsol+SOC transmission in our DFT code, 3 runs (140 to 280 atoms): 616 to 2,869 s each on one H100.", "PBEsol transmission in our DFT code (140 atoms): 147 s on one H100.", "r²SCAN relaxation of a bicrystal and its third vector, in our DFT code, 2 runs (70 atoms): 140 to 151 s each on 16 vCPUs (AMD EPYC, Intel Xeon 6975P-C).", "r²SCAN transmission in our DFT code (140 atoms): 4,214 s on 32 vCPUs (Intel Xeon).", "LAK transmission in our DFT code (140 atoms): 2,346 s on 32 vCPUs (AMD EPYC)."]}